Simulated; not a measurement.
{"formula": "NH4Fe(SO4)2·2H2O", "space_group": "P1", "property": "magnetic ordering temperature, exchange couplings and magnons", "method": {"name": "r²SCAN+U+rVV10 (U = 2.5 eV on Fe) fit to collinear orders' energies, with a classical Monte Carlo", "program": "The DFT code and UppASD 6.0.2", "known_error": "On oxides and fluorides with a U it was mostly too low, and came within a quarter of the measured ordering temperature for 7 of 9 in our first test but only 1 of 11 in a second, where it gave 0.1 to 2 times the measured one, and it was far too high for a ferromagnetic iodide."}, "notes": ["These values belong to the calculated collinear order, which may well not be the real one, and another order would have others.", "The couplings are from the energies of collinear orders, with the relaxed crystal held. 14 runs were made, in cells of up to 44 atoms. The k-meshes have 24 to 30 points.", "The model leaves out anisotropy, which can hold a collinear order against a small gain.", "The Curie–Weiss temperature is much rougher than an ordering temperature, and can have the wrong sign where couplings compete.", "A coupling's neighbours are the number of such pairs that an atom of its first site has, on average.", "With the same couplings, quantum spins S would have mean-field and Curie–Weiss temperatures (S + 1)/S times as large as these classical ones.", "With a U the couplings and magnons may still be too strong. Classical spins order too low, which can hide that in the temperature.", "The remaining notes are on the crystal's structure and ground state.", "In our tests on oxides, the gap in r²SCAN with a U missed measured ones by 0.5 eV on average, and was about as often too wide as too narrow.", "r²SCAN+U+rVV10 can choose the wrong magnetic order, or give one to a crystal that really has none."], "caution": "Some of these results are doubtful; see the notes after them.", "values": {"curie_temperature_K": null, "mean_field_temperature_K": null, "curie_weiss_temperature_K": -1.5, "model_keeps_the_order": false, "magnon_bandwidth_meV": null, "mean_spins_with_what_they_induce_μB": {"Fe": 5.0}, "chief_couplings": [{"pair": "Fe–Fe", "distance_Å": 4.5, "neighbours": 2, "J_meV": -0.12}, {"pair": "Fe–Fe", "distance_Å": 5.58, "neighbours": 2, "J_meV": -0.03}, {"pair": "Fe–Fe", "distance_Å": 6.72, "neighbours": 2, "J_meV": -0.05}]}, "structure": {"cell": {"a": 4.499, "b": 5.584, "c": 8.531, "alpha": 100.54, "beta": 97.92, "gamma": 97.21}, "sites": [["N", "1a", 0.0251, -0.0022, -0.0034], ["H", "1a", 0.0511, 0.6465, 0.6637], ["H", "1a", 0.1041, 0.1714, 0.0645], ["H", "1a", 0.2001, 0.8971, 0.0027], ["H", "1a", 0.3751, 0.6919, 0.6046], ["H", "1a", 0.6422, 0.3025, 0.3947], ["H", "1a", 0.8491, 0.9144, 0.0423], ["H", "1a", 0.9556, 0.0106, 0.8794], ["H", "1a", 0.9574, 0.3472, 0.328], ["Fe", "1a", 0.0098, 0.9972, 0.4948], ["S", "1a", 0.4038, 0.7022, 0.2594], ["S", "1a", 0.61, 0.2925, 0.7298], ["O", "1a", 0.1916, 0.7609, 0.6203], ["O", "1a", 0.2094, 0.895, 0.3061], ["O", "1a", 0.2277, 0.4554, 0.2374], ["O", "1a", 0.3652, 0.265, 0.5833], ["O", "1a", 0.5202, 0.7458, 0.1154], ["O", "1a", 0.4875, 0.2455, 0.8699], ["O", "1a", 0.6543, 0.726, 0.4011], ["O", "1a", 0.7848, 0.5389, 0.7507], ["O", "1a", 0.8079, 0.0983, 0.6833], ["O", "1a", 0.8185, 0.2294, 0.3687]], "relaxed_in": "r²SCAN+U+rVV10 (U = 2.5 eV on Fe)", "starting_structure": "a calculated one from the Materials Project"}, "ground_state": {"method": "r²SCAN+U+rVV10", "program": "dft", "energy_above_hull_meV_per_atom": 8, "magnetic_order": "ferromagnetic", "kind_of_order_is_decided_in_this_method": false}, "notes_on_the_results": {"notes": ["They are fitted to E = −Σ J e·e over pairs of unit vectors, so a positive J favours parallel spins. There are 5 couplings, out to 9.1 Å, which take in those of longer bonds. Of the couplings, 2 are too small to tell from none, and taken as none. The fit has no separate term for 2 bonds within that reach, the shortest at 7.60 Å, so their couplings are either missing or taken in by others. The fit misses the energies by 0.00 meV per spin, where those energies span 0.34 meV per spin. One of the orders lies 0.33 meV per spin below the calculated order.", "All of one atom's couplings add up to: Fe −0.40 meV.", "Cooled in UppASD, the model ends in a spiral or canted state, 0.33 meV per spin below this order. In that state the Fe–Fe pairs at 4.50 Å that are parallel in this order have a mean cosine of −1.00, and the Fe–Fe pairs at 6.72 Å that are parallel in this order have a mean cosine of −1.00.", "In a classical Monte Carlo (UppASD) the cooled state orders at 0.24 K, against 1.0 K in mean field. Since that state isn't the collinear order that was calculated, neither of its temperatures is given as a value. In one direction its order has next to no stiffness, since its layers or chains are hardly coupled or since couplings cancel, and a lone layer or chain of such spins never quite orders. So the Monte Carlo's figure is only an estimate: the temperature at which the order spreads across the finite sample that was simulated, or across one of its layers. Whether and where the real crystal orders would depend on its anisotropy and on quantum fluctuations, which are left out.", "The remaining notes are on the crystal's structure and ground state.", "The magnetic order is undecided, since the lowest states are too close to rank with confidence.", "The gap depends on the order: in r²SCAN+U+rVV10 and on the same k-points, another state, with opposed spins and no net moment, has a gap that is 0.06 eV wider."]}, "run_times": {"this_property": ["r²SCAN+U+rVV10 single point, 14 runs (44 atoms, spin-polarised): from 8 s (24 k-points) to 43 s (30 k-points) on 16 vCPUs, summing to 5.0 min.", "UppASD, classical Heisenberg Monte Carlo temperature scan with the model's ground state (1 spin and 3 couplings per cell, supercells of some thousands of spins): 35 s on 16 vCPUs (Intel Xeon).", "Together these used 89 vCPU-minutes."]}}